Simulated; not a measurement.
{"formula": "MgCN2", "space_group": "Pnma", "property": "effective masses", "method": {"name": "r²SCAN without spin–orbit coupling or phonons, as the bare bands' conductivity masses, averaged over each edge's carriers at 300 K", "program": "The DFT code and BoltzTraP2 26.3.1", "known_error": "In our tests against HSE06 with spin–orbit coupling, r²SCAN's mean masses were 8% off for the electrons of 12 semiconductors and 13% off for the holes of nine, which were mostly too light."}, "notes": ["A carrier's mass is the harmonic mean over directions.", "The distance to the next band is the least at one k-point, among the states within 0.1 eV of the edge.", "Values are capped at 50 mₑ. A heavier mass is only rough, and the interpolation's noise can make it far too light.", "Coordinates of k are in the reciprocal axes of the conventional cell.", "The remaining notes are on the crystal's structure and ground state.", "The gap in r²SCAN is typically 20 to 30% too narrow, by our tests."], "structure": {"cell": {"a": 10.818, "b": 3.261, "c": 4.791}, "sites": [["Mg", "4c", 0.1282, 0.25, 0.0737], ["C", "4c", 0.3789, 0.25, 0.0761], ["N", "4c", 0.3166, 0.25, 0.8619], ["N", "4c", 0.4349, 0.25, 0.2973]], "relaxed_in": "r²SCAN", "starting_structure": "a guess, made by putting other elements into another crystal's structure, and relaxing or resizing it with learned potentials"}, "values": {"electron_mass_mₑ": 0.92, "electron_masses_by_direction_mₑ": {"along c": 0.38, "along b": 1.7, "along a": 42}, "electron_density_of_states_mass_mₑ": 3.2, "effective_density_of_conduction_states_at_300_K_per_cm3": 1.5e+20, "conduction_bottom_at": "near k = (0, 0, 0.48)", "distance_to_the_next_conduction_band_eV": 0.0, "hole_mass_mₑ": 2.3, "hole_masses_by_direction_mₑ": {"along b": 0.81, "along c": 14, "along a": "over 50"}, "hole_density_of_states_mass_mₑ": 9.1, "effective_density_of_valence_states_at_300_K_per_cm3": 6.9e+20, "valence_top_at": "near k = (0, 0, 0.48)", "distance_to_the_next_valence_band_eV": 0.0}, "ground_state": {"method": "r²SCAN", "program": "dft", "energy_above_hull_meV_per_atom": 30, "magnetic_order": "none"}, "notes_on_the_results": {"notes": ["Holes, whose edge lies at a point near k = (0, 0, 0.48): 0.81 mₑ along b, 14.5 along c and 130 along a, with a harmonic mean of 2.29. Their density-of-states mass, with all bands and valleys, is 9.12 mₑ. At the edge's own wavevector, the next band lies 0.02 eV lower. Among the states within 0.1 eV of the edge, that vertical distance falls to zero.", "The remaining notes are on the crystal's structure and ground state.", "The crystal lies 30 meV per atom above another structure of this formula, one from the Materials Project in space group R-3m."]}, "run_times": {"this_property": ["r²SCAN single point with band energies, 2 runs (16 atoms, 64 k-points): 6 s (bands at 2 k-points) and 8 s (bands at 66 k-points) on 4 vCPUs (AMD EPYC).", "r²SCAN single point with band energies, 5 runs (16 atoms, 64 k-points): from 7 s (bands at 249 k-points) to 10 s (bands at 320 k-points) on 16 vCPUs, summing to 44 s.", "BoltzTraP2, band interpolation and Boltzmann transport (16 atoms, 9 bands, 804 irreducible k-points): 27 s on 4 vCPUs (Intel Xeon).", "Together these used 14 vCPU-minutes."]}}